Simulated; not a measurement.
{"formula": "Mn3Sn", "space_group": "P6_3/mmc", "property": "the elastic constants, and the bulk, shear and Young's moduli, in a hybrid", "method": {"name": "small strains in a hybrid, starting from the crystal as relaxed in B3LYP", "program": "dft", "run_in": "B3LYP", "in_general": "The crystal is strained slightly along each independent direction, in the hybrid that relaxed it and its own magnetic order. Each cell's atoms are relaxed on a coarse k-mesh, and r²SCAN's change of stress on a fine one corrects for that, except in a magnetic or correlated insulator, or where a strain nearly closes r²SCAN's gap. The moduli are Hill's means at 0 K. The DFT code relaxes the crystal and each strained cell's atoms, and gives the stresses. Our own scripts combine them and fit the constants.", "caveats": ["Real crystals have a little extra Mn on the Sn sites. This is the ideal Mn₃Sn."]}, "caution": "Some of these results are doubtful; see the notes after them.", "structure": {"cell": {"a": 6.009, "c": 4.788}, "sites": [["Mn", "6h", 0.8378, 0.6756, 0.25], ["Sn", "2c", "1/3", "2/3", 0.25]], "relaxed_in": "B3LYP", "starting_structure": "a measured one from the Crystallography Open Database"}, "values": {"bulk_modulus_in_GPa": null, "shear_modulus_in_GPa": null, "Young's_modulus_in_GPa": null}, "notes_on_the_results": {"notes": ["There are no reliable elastic constants in B3LYP. A strained cell lies 1.6 meV per atom higher than it would if its stress were linear in the strain, so the stresses give no reliable elastic constants. That can happen where a strain lets an open shell's orbitals or spins settle into another state, or where the crystal is near an instability.", "A linear fit to the stresses all the same gives, in GPa, C₁₁ = 92.3, C₁₂ = 24.7, C₁₃ = 53.0, C₃₃ = 87.0, C₄₄ = 33.6 (atoms relaxed under strains of about 2%, x along a and y in the plane of a and b, averaged over magnetic domains). Hill's mean of those gives a bulk modulus of 58.5 GPa and a shear modulus of 27.5 GPa. These numbers may be far off, and don't count as results."]}, "run_times": {"this_calculation": ["r²SCAN relaxation in a fixed cell for the elastic constants, 7 runs (16 atoms, 720 k-points, spin-polarised): from 6.9 min (4 steps) to 21 min (6 steps) on 16 vCPUs, summing to 72 min.", "B3LYP relaxation in a fixed cell for the elastic constants, 7 runs (16 atoms, 18 k-points, spin-polarised): from 6.2 min (3 steps) to 45 min (9 steps) on 16 vCPUs, summing to 2.1 h.", "r²SCAN single point for the elastic constants, 13 runs (16 atoms, spin-polarised): from 38 s (18 k-points) to 65 s (30 k-points) on 4 vCPUs (Intel Xeon), summing to 11 min.", "r²SCAN single point for the elastic constants, 7 runs (16 atoms, 720 k-points, spin-polarised): 3.0 to 5.3 min each on 16 vCPUs, summing to 28 min.", "B3LYP single point for the elastic constants, 6 runs (16 atoms, 30 k-points, spin-polarised): 5.9 to 11 min each on 16 vCPUs, summing to 52 min.", "Together these used 75 vCPU-hours."]}}